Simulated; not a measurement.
{"film": "Ru", "face": "Ru(0001)", "precursor": "Ru(PF3)5", "co_reactants": ["NH3", "H2"], "about": "A calculated cycle of thermal atomic layer deposition (ALD), in growth on one face of the film itself, so it says nothing of nucleation on another material. Its values are calculated, and use a measurement only where they say so. The precursor and the process may never have been tried, and volatility wasn't calculated. * marks an adsorbed species, (g) a gas and (s) a solid. Formulas show which atoms are joined, and no multiple bonds.", "caveat": "In rev-vdW-DF2's tests of this slab with Cl, CO and an adatom, a finer k-mesh than the energies' moved an energy of adsorption by up to 0.01 eV (0.5%), a wider cell (where the site was the same) by 0.01 eV (0.6%), and more held layers by 0.07 eV (3.3%), where the percentages are of those energies' mean size.", "series": ["Thermal ALD on Ru(0001) with NH3 and then H2, in which the metal's precursor changes", "Thermal ALD on Ru(0001) from Ru(PF3)5, in which the co-reactant changes", "Thermal ALD from Ru(PF3)5 and NH3 and then H2, in which the film or its face changes"], "conditions": "Ru(PF3)5 at 10 Pa for 2 s, then NH3 at 100 Pa for 10 s, then H2 at 100 Pa for 10 s, each followed by 5 s in vacuum.", "method": {"slab": "The slab was cut from the crystal at rev-vdW-DF2's lattice (a = 2.711, c = 4.276 Å), and is 6.4 Å thick, with its lowest 50% of atoms held.", "dft": "Plane-wave PAW DFT in our DFT code. Each adsorbed fragment and each step was calculated alone on a slab about 11 to 14 Å wide. Learned potentials proposed poses and paths, and rev-vdW-DF2 gave the structures and the adsorbates' harmonic vibrations. r²SCAN+rVV10, optB88-vdW and RPBE are single points on those. optB88-vdW is close kin to rev-vdW-DF2, so their agreement shows little. RPBE has no dispersion, and can leave a molecule unbound on those structures, which acts as a false barrier to its landing, so its kinetics means little for bulky precursors.", "network": "The steps were listed by rule: the loss of each ligand, the scissions of small fragments, chosen transfers of H and of ligands, and the ways to volatile products. A step outside that list may be faster. A metal complex or silane that any of our cycles doses is taken only in the pose in which it lands, even where a step makes it on the face. Some have a form that is lower by 0.2 to about 2 eV, so such a step can be far too slow.", "rates": "Harmonic transition-state theory, on the adsorbates' own modes less a saddle's lowest, with those under 50 cm⁻¹ raised to that, and ideal gases with their full entropy. There's no tunnelling, and equivalent paths count once. Diffusion and a molecule's landing in its adsorbed state are assumed to have no barrier. An atom joins or leaves a solid, with no barrier, as a bare adatom. On a flat face a lone one usually lies well above the solid, so the last ligand may leave more easily at a real step or island. A metal atom can also do so with one of the face's O, as at a kink, and in a further run with one halogen. Either can give etching, which may or may not be real. Where DFT's layers of a compound film's own elements, or of Al or Zn, gather into islands, atoms also pass straight between those and the solids, which can speed etching as well as growth, though a step's values are a lone adatom's. Other atoms first have to leave theirs.", "simulation": "Our own mean-field rate equations, with 15 sites a nm² and nothing fitted to measurements, ran from the clean face for up to 100 cycles. Residues can go on building up for thousands, so even a growth that isn't marked as still changing may later fall, or stop. By-products never return, one with a metal, Si or B but no C or H leaves no faster than its vapour pressure in that functional allows (where it isn't also a reactant, and the calculated solids and 100 Pa of O2 can make it up; RPBE's is often many powers of ten above the others', and can give false etching), and the face keeps its structure. In a cycle, residues stay on top and block the face, and a solid that their chemical potentials favour is only noted. The precursor was also run by itself, on the steps that all its cycles on this face share, and once more with its metal's carbides, nitrides, oxides and phosphides free to grow and one atomic layer of the film within reach. Any carbon of its own can also become graphite, with no barrier, in a third such run, and in no other. In those three its own O, and its N except on a nitride, are crowded as its other fragments are. No other solid has a surface of its own, so the model can miss the growth of an oxide that ends a real window. The cycles ended sooner only where they repeated exactly, or were very slow to integrate. Any others are marked as still changing if their deposit varied by over 5% plus 0.005 atoms a nm² in the last 30, unless they swing. A swing's mean can depend on the time steps. Bare foreign adatoms that are under 1e-20 a site name no solid, unless the face also holds islands of them, or bare carbon chains.", "crowding": "A fragment's binding weakens as in DFT's layers of it, or of one with the same two or more atoms other than H, and steeply beyond the densest, which a small cell can make too sharp for a large ligand. Any other, and NH3, is raised by the layer's spreading pressure times its van der Waals footprint, and if it's volatile by at most its binding. Any attraction in DFT's layers is left out, unless single atoms gather into islands. A gas with a calculated vapour pressure counts as volatile above 1e-4 Pa, a sharp switch that can itself start or stop the growth. Only this cycle's own layers lend their curves, so another cycle on this face may crowd the same fragment differently. A molecule that may lie on top of the layer takes almost no room, so one that evaporates slowly can pile up past a layer. A metal complex's saddle is raised as its reactants are, and any other by the mean of its two sides. There are no hydrogen bonds between unlike species, so NH3 and H2O are hindered too much. In 5678 of our rev-vdW-DF2 calculations of a fragment or a saddle in a layer of another, made after this rule was chosen, the mean rise was 0.52 eV, and 0.80 eV by this rule, whose mean error was 0.50 eV (77% of the rises' mean size). 40% of those layers were of O, CO, Cl or F, and 75% on pure metals. A full layer can jam, since a step's products need their whole size in it, which can give a false lack of growth. Growth can be very sensitive to those sizes: making one residue 7% smaller cut one cycle's a hundredfold, and giving fragments that differ only in H their own sizes, in place of one, moved some onsets by over 200 K, in several functionals alike. The model also assumes that H crowds only H, that bare metal atoms crowd only each other, that a co-reactant's own O, N, halogen, Si, B, Al or Zn species crowd only each other (but for O beside a halide or oxide precursor), and that all the rest crowd each other. In DFT's layers those groups do crowd each other. The assumption stands in for a real layer's defects and for reactions on top of it, so the groups' amounts can add up to more than a real face holds. One further run has a single group."}, "checks_against_measurements": ["This model missed our pass mark against published processes (70% of each outcome right, and temperatures within 50 K, better than guessing their median and 75% in order). So did an earlier version, whose cases guided its changes. It ran at its own doses, on flat faces, and is fitted to no case, but wasn't built blind to any. Growth counted, self-limited or not, at any temperature that the paper tried, unless one foreign solid stayed favoured. The figures are rev-vdW-DF2's. Its new cases are too few for a pass. Of 6 processes that grew the metal, it grew it in 3, but all of those are just old cases with one more dose. In 6 that grew an oxide or a nitride, it grew no metal, but nothing else either. For 7 precursors, its temperatures of decomposition were a mean 219 K from the published ones (42% of the absolute temperature; +162 K with its sign), or 120 K (23%; +40 K) if their carbon can become graphite, against 85 K for guessing their median. Many of the published ones are only upper bounds, and one is disputed. On the old cases, which are no test of the changes, it grew the metal in 19 of the 24 that did (RPBE in 4, and rev-vdW-DF2 in 2 if every adsorbate crowds every other), and wrongly in 3 of the 11 that didn't. It was off by 78 K (16%; +58 K) in 18 lowest reported temperatures of growth, against 47 K for guessing, and by 267 K (50%; +255 K) in 8 of decomposition, or 126 K (24%; +37 K) with graphite, against 86 K. Temperatures outside 50 to 650 °C count as those ends, and without graphite 9 of the 15 precursors didn't decompose below 650 °C. Most of the processes that grew the metal burn the ligands of Ru, Rh or Ir, and none confirms the model's growth from a chloride, or of a silicide or an aluminide.", "Against the tabulated enthalpies of 26 whole reactions of 12 precursors (halides, carbonyls and RuO₄), for each molecule of precursor, the mean absolute error was 1.57 eV (47% of the mean size) in rev-vdW-DF2, 1.59 (47%) in r²SCAN+rVV10, 1.94 (57%) in optB88-vdW and 1.76 (52%) in RPBE. Every one was too far uphill in every method, so the methods' spread doesn't show this error. VASP repeated three of them in all but RPBE, and was a further 0.05 to 0.36 eV uphill (2% to 13% of the error). In rev-vdW-DF2, 93 differences between them of over 0.3 eV (5.1 on average) were 15% off, and 95% had the right sign. So rev-vdW-DF2 missed our pass mark (0.5 eV and 15%). For 3 that burn two precursors' ligands, the mean absolute error was 5.53 eV (8.9% of the mean size) in rev-vdW-DF2, 4.46 (7.1%) in r²SCAN+rVV10, 5.67 (9.1%) in optB88-vdW and 4.88 (7.8%) in RPBE. So rev-vdW-DF2 missed our pass mark (the same).", "Against 15 barriers of small molecules on Ru, Rh, Ir and NiAl, derived from measurements (three are those of functionals that match molecular beams, one of them RPBE), the mean absolute error was 0.41 eV (46% of the mean size) in rev-vdW-DF2, 0.50 (55%) in r²SCAN+rVV10, 0.35 (39%) in optB88-vdW and 0.16 (18%) in RPBE. On average rev-vdW-DF2 put the 7 from the gas 0.56 eV (77%) too low, the 5 splittings on the surface 0.29 eV (31%) too low and the 3 recombinations 0.28 eV (22%) too high. In rev-vdW-DF2, 29 differences between them of over 0.2 eV (0.87 on average) were 58% off, and 86% had the right sign. So rev-vdW-DF2 missed our pass mark (0.2 eV and 25%, with differences under 50% off and 85% right in sign). RPBE met it. Trends between faces are barely tested. No measured case had a halogen, a precursor or a large ligand, or was on Mo or a silicide.", "Against 9 binding energies of H, O and small molecules on Ru, Rh and Ir, derived from measurements, the mean absolute error was 0.33 eV (29% of the mean size) in rev-vdW-DF2, 0.49 (43%) in r²SCAN+rVV10, 0.33 (29%) in optB88-vdW and 0.29 (25%) in RPBE. In rev-vdW-DF2, all of them were too strong. RPBE's error is mostly that of NH₃ and two alkanes, which it binds too weakly or not at all. In rev-vdW-DF2, 7 differences between them of over 0.2 eV (0.61 on average) were 25% off, and 100% had the right sign. So rev-vdW-DF2 missed our pass mark (0.2 eV and 25%, with differences under 50% off and 85% right in sign). Trends between faces are barely tested. No measured case had a halogen, a precursor or a large ligand, or was on Mo or a compound."], "this_network": {"fragments": 28, "steps": {"with a saddle": 32, "dropped, since a fragment of theirs falls apart by itself": 1}, "layers": 8}, "how_steps_are_given": "Each functional's list is the reaction energy and the barrier (electronic, in eV), and log10 of the rate constant per second at 200, 300 and 400 °C. All are for the bare face, and count from reactants that lie apart, so crowding changes them. A rate is the constant times each reactant's coverage, and a landing's is for one site at its dose's pressure. The bonds and the prefactor are rev-vdW-DF2's, and the prefactor goes with the electronic barrier at 300 °C. The lists of fastest steps rank only scissions, chosen transfers and desorption, and not additions or most other reverse steps, which may be faster.", "cycle": {"simulation": "rev-vdW-DF2's at 400 °C", "outcome": "no growth of Ru", "route": "A closed route for one unit of film, which doesn't run at any useful rate. It's pieced together from the commonest steps in any of that simulation's cycles, with a preference for taking up a co-reactant and for ordinary by-products.", "net": {"reaction": "Ru(PF3)5(g) + 15/2 H2(g) + 5 NH3(g) → Ru(s) + 5/2 N2(g) + 5 PH3(g) + 15 HF(g)", "electronic energy, and free energy at 200, 300 and 400 °C with each gas at 1 bar, in eV": {"rev-vdW-DF2": [13.52, 5.79, 4.3, 2.83], "r²SCAN+rVV10": [15.47, 7.75, 6.26, 4.78], "optB88-vdW": [13.88, 6.15, 4.67, 3.19], "RPBE": [10.69, 2.96, 1.48, 0.0]}, "agreement": "The functionals agree on the sign at 300 °C, where they differ by up to 4.78 eV, or 114% of its mean size.", "by_other_methods": {"about": "Enthalpy at 298 K, partly from measurement. The gases and the solid's free atoms are in each method, in Gaussians, with rev-vdW-DF2's vibrations. The atoms condense by their elements' measured enthalpies of sublimation (CRC Handbook, 2000), and a compound forms from its elements in rev-vdW-DF2. It has no spin–orbit coupling, whose lowering of a heavy atom would put deposition further downhill. No rate or simulation uses it. Against the tabulated enthalpies of 12 reductions of gaseous halides and oxides by H₂, the mean absolute error was 0.46 eV (20% of the mean size) in ωB97M-V, 0.55 (23%) in ωB97M(2) and 0.35 (15%) in CCSD(T). So ωB97M-V missed our pass mark (0.5 eV and 15%). On the 26 reactions by which the slabs' methods were checked, the mean absolute error was 0.72 eV (21% of the mean size) in ωB97M-V, 0.85 (25%) in ωB97M(2) and 0.32 (9.4%) in CCSD(T). On the 3 that burn ligands, the mean absolute error was 1.68 eV (2.7% of the mean size) in ωB97M-V, 1.68 (2.7%) in ωB97M(2) and 0.32 (2.1%) in CCSD(T) (on the 1 that gave a value). No scored case had Rh or Ir.", "enthalpy_at_25_°C_eV": {"CCSD(T)": 11.54, "ωB97M-V": 12.5, "ωB97M(2)": 12.45}}}, "doses": [{"dose": "Ru(PF3)5", "sum": "Ru(PF3)5(g) → Ru(s) + 15 F* + 5 P*", "steps": [{"step": "Ru(PF3)5(g) → Ru(PF3)5*", "rev-vdW-DF2": [-0.51, 0.0, 3.5, 2.9, 2.4], "r²SCAN+rVV10": [-0.79, 0.0, 3.5, 3.5, 3.5], "optB88-vdW": [-0.74, 0.0, 3.5, 3.5, 3.5], "RPBE": [0.42, 0.42, -6.3, -5.2, -4.5]}, {"step": "Ru(PF3)5* → Ru(PF3)4* + PF3*", "rev-vdW-DF2": [-2.85, 0.44, 6.7, 7.5, 8.1], "r²SCAN+rVV10": [-3.44, 0.15, 9.8, 10.0, 10.2], "optB88-vdW": [-2.67, 0.4, 7.1, 7.8, 8.3], "RPBE": [-1.14, 1.64, -6.1, -3.1, -1.0], "bonds_at_the_saddle": "Ru–P 2.33 Å", "log10_prefactor": 11.4}, {"step": "Ru(PF3)4* → Ru(PF3)3* + PF3*", "rev-vdW-DF2": [-1.27, 0.03, 11.9, 11.9, 11.9], "r²SCAN+rVV10": [-1.18, 0.01, 12.0, 12.1, 12.1], "optB88-vdW": [-1.29, 0.05, 11.7, 11.7, 11.8], "RPBE": [-1.86, 0.07, 11.4, 11.5, 11.6], "bonds_at_the_saddle": "Ru–P 2.37 Å", "log10_prefactor": 12.2}, {"step": "Ru(PF3)3* → Ru(PF3)2* + PF3*", "rev-vdW-DF2": [-0.15, 0.42, 8.2, 8.9, 9.5], "r²SCAN+rVV10": [-0.29, 0.38, 8.6, 9.3, 9.8], "optB88-vdW": [-0.1, 0.4, 8.3, 9.0, 9.6], "RPBE": [0.03, 0.57, 6.5, 7.5, 8.3], "bonds_at_the_saddle": "Ru–P 3.30 Å", "log10_prefactor": 12.6}, {"step": "Ru(PF3)2* → Ru(PF3)* + PF3*", "rev-vdW-DF2": [-0.6, 8.4, 9.1, 9.6], "r²SCAN+rVV10": [-0.61, 0.47, 7.4, 8.3, 8.9], "optB88-vdW": [-0.58, 0.35, 8.8, 9.4, 9.9], "RPBE": [-0.52, 0.31, 9.1, 9.7, 10.1], "bonds_at_the_saddle": "Ru–P 3.33 Å", "log10_prefactor": 12.5}, {"step": "Ru(PF3)* → Ru* + PF3*", "rev-vdW-DF2": [-0.04, 0.44, 8.1, 8.9, 9.5], "r²SCAN+rVV10": [0.0, 0.52, 7.3, 8.3, 8.9], "optB88-vdW": [-0.04, 0.46, 7.9, 8.8, 9.4], "RPBE": [-0.13, 0.47, 7.9, 8.7, 9.3], "bonds_at_the_saddle": "Ru–F 3.34 Å", "log10_prefactor": 12.8}, {"step": "PF3* → PF2* + F*", "times": "5", "rev-vdW-DF2": [-0.05, 0.91, 3.2, 4.9, 6.1], "r²SCAN+rVV10": [-0.09, 0.92, 3.1, 4.8, 5.9], "optB88-vdW": [-0.01, 0.94, 2.9, 4.6, 5.8], "RPBE": [0.13, 1.07, 1.5, 3.5, 4.9], "bonds_at_the_saddle": "F–P 2.11 Å", "log10_prefactor": 12.9}, {"step": "PF2* → PF* + F*", "times": "5", "rev-vdW-DF2": [-0.2, 0.62, 6.5, 7.6, 8.4], "r²SCAN+rVV10": [-0.28, 0.7, 5.6, 6.9, 7.8], "optB88-vdW": [-0.19, 0.62, 6.5, 7.7, 8.5], "RPBE": [-0.06, 0.73, 5.4, 6.7, 7.6], "bonds_at_the_saddle": "P–F 2.14 Å", "log10_prefactor": 13.1}, {"step": "PF* → F* + P*", "times": "5", "rev-vdW-DF2": [0.04, 0.87, 4.0, 5.6, 6.7], "r²SCAN+rVV10": [-0.04, 0.96, 3.0, 4.8, 6.0], "optB88-vdW": [-0.01, 0.82, 4.6, 6.1, 7.1], "RPBE": [0.21, 0.98, 2.9, 4.7, 5.9], "bonds_at_the_saddle": "F–P 2.16 Å", "log10_prefactor": 13.3}, {"step": "Ru* → Ru(s)", "reaction_energy_eV": {"rev-vdW-DF2": -1.34, "r²SCAN+rVV10": -1.37, "optB88-vdW": -1.26, "RPBE": -1.24}}]}, {"dose": "NH3", "sum": "5 NH3(g) + 15 F* → 5/2 N2(g) + 15 HF(g)", "steps": [{"step": "NH3(g) → NH3*", "times": "5", "rev-vdW-DF2": [-1.19, 0.0, 5.3, 5.2, 5.2], "r²SCAN+rVV10": [-1.3, 0.0, 5.3, 5.2, 5.2], "optB88-vdW": [-1.17, 0.0, 5.3, 5.2, 5.2], "RPBE": [-0.64, 0.0, 5.3, 5.2, 5.2]}, {"step": "NH3* + N* → NH2* + NH*", "times": "5", "rev-vdW-DF2": [0.0, 1.21, 0.8, 2.8, 4.2], "r²SCAN+rVV10": [0.01, 1.29, 0.1, 2.2, 3.6], "optB88-vdW": [0.01, 1.22, 0.8, 2.8, 4.2], "RPBE": [0.14, 1.29, 0.0, 2.1, 3.6], "bonds_at_the_saddle": "N–H 1.17 Å, N–H 1.58 Å", "log10_prefactor": 13.5}, {"step": "NH2* → NH* + H*", "times": "5", "rev-vdW-DF2": [-0.68, 0.69, 7.2, 8.2, 9.0], "r²SCAN+rVV10": [-0.77, 0.69, 7.2, 8.2, 9.0], "optB88-vdW": [-0.62, 0.75, 6.6, 7.7, 8.5], "RPBE": [-0.55, 0.79, 6.1, 7.3, 8.2], "bonds_at_the_saddle": "N–H 1.36 Å", "log10_prefactor": 14.3}, {"step": "NH* → H* + N*", "times": "10", "rev-vdW-DF2": [-0.18, 1.07, 3.3, 5.1, 6.3], "r²SCAN+rVV10": [-0.25, 1.1, 3.0, 4.8, 6.1], "optB88-vdW": [-0.13, 1.12, 2.9, 4.7, 6.0], "RPBE": [-0.15, 1.09, 3.2, 5.0, 6.2], "bonds_at_the_saddle": "N–H 1.44 Å", "log10_prefactor": 14.5}, {"step": "F* + H* → HF*", "times": "15", "rev-vdW-DF2": [0.79, 1.14, 1.8, 3.9, 5.3], "r²SCAN+rVV10": [0.95, 1.31, 0.1, 2.4, 4.1], "optB88-vdW": [0.78, 1.16, 1.6, 3.7, 5.2], "RPBE": [0.57, 1.05, 2.9, 4.7, 6.1], "bonds_at_the_saddle": "F–H 1.29 Å", "log10_prefactor": 13.9}, {"step": "HF* → HF(g)", "times": "15", "rev-vdW-DF2": [0.22, 0.22, 11.9, 12.2, 12.3], "r²SCAN+rVV10": [0.33, 0.33, 10.7, 11.2, 11.5], "optB88-vdW": [0.23, 0.23, 11.7, 12.0, 12.2], "RPBE": [-0.04, 0.0, 13.0, 13.1, 13.1], "log10_prefactor": 14.1}, {"step": "2 N* → N2*", "times": "5/2", "rev-vdW-DF2": [1.69, 3.12, -19.0, -13.3, -9.2], "r²SCAN+rVV10": [1.9, 3.36, -21.5, -15.3, -11.0], "optB88-vdW": [1.57, 3.12, -19.1, -13.3, -9.2], "RPBE": [1.19, 3.02, -18.0, -12.4, -8.5], "bonds_at_the_saddle": "N–N 1.67 Å", "log10_prefactor": 14.2}, {"step": "N2* → N2(g)", "times": "5/2", "rev-vdW-DF2": [0.74, 0.74, 8.0, 9.2, 10.1], "r²SCAN+rVV10": [0.84, 0.84, 7.0, 8.4, 9.3], "optB88-vdW": [0.73, 0.73, 8.1, 9.3, 10.2], "RPBE": [0.31, 0.31, 12.6, 13.0, 13.1], "log10_prefactor": 15.8}]}, {"dose": "H2", "sum": "15/2 H2(g) + 5 P* → 5 PH3(g)", "steps": [{"step": "H2(g) → H2*", "times": "15/2", "rev-vdW-DF2": [-0.52, 0.0, 5.8, 5.7, 5.7], "r²SCAN+rVV10": [-0.69, 0.0, 5.8, 5.7, 5.7], "optB88-vdW": [-0.44, 0.0, 5.8, 5.7, 5.7], "RPBE": [-0.28, 0.0, 5.8, 5.7, 5.7]}, {"step": "H2* → 2 H*", "times": "15/2", "rev-vdW-DF2": [-0.71, 0.04, 13.0, 13.1, 13.1], "r²SCAN+rVV10": [-0.77, 0.02, 13.0, 13.1, 13.1], "optB88-vdW": [-0.67, 0.05, 13.0, 13.1, 13.1], "RPBE": [-0.66, 0.04, 13.0, 13.1, 13.1], "bonds_at_the_saddle": "H–H 1.18 Å", "log10_prefactor": 13.4}, {"step": "H* + P* → PH*", "times": "5", "rev-vdW-DF2": [0.6, 0.72, 5.9, 7.3, 8.2], "r²SCAN+rVV10": [0.63, 0.82, 4.9, 6.4, 7.5], "optB88-vdW": [0.57, 0.71, 6.1, 7.4, 8.3], "RPBE": [0.51, 0.65, 6.7, 7.9, 8.8], "bonds_at_the_saddle": "P–H 1.91 Å", "log10_prefactor": 13.6}, {"step": "PH* + H* → PH2*", "times": "5", "rev-vdW-DF2": [0.68, 0.91, 2.8, 4.6, 5.8], "r²SCAN+rVV10": [0.76, 0.99, 2.0, 3.9, 5.2], "optB88-vdW": [0.69, 0.83, 3.6, 5.2, 6.4], "RPBE": [0.66, 0.81, 3.8, 5.4, 6.5], "bonds_at_the_saddle": "P–H 1.45 Å", "log10_prefactor": 12.6}, {"step": "PH2* + H* → PH3*", "times": "5", "rev-vdW-DF2": [1.2, 1.25, -2.1, 0.5, 2.4], "r²SCAN+rVV10": [1.35, 1.39, -3.6, -0.7, 1.4], "optB88-vdW": [0.98, 1.06, -0.1, 2.2, 3.8], "RPBE": [0.95, 1.06, 0.0, 2.3, 3.9], "bonds_at_the_saddle": "P–H 1.44 Å", "log10_prefactor": 11.5}, {"step": "PH3* → PH3(g)", "times": "5", "rev-vdW-DF2": [1.64, 1.64, -1.2, 1.6, 3.6], "r²SCAN+rVV10": [1.85, 1.85, -3.4, -0.2, 2.0], "optB88-vdW": [1.61, 1.61, -0.8, 1.9, 3.8], "RPBE": [1.07, 1.07, 4.9, 6.6, 7.9], "log10_prefactor": 16.0}]}]}, "competing_reactions": {"fastest_steps_of_each_reactant_and_ligand": {"Ru(PF3)5*": [{"step": "Ru(PF3)5* → Ru(PF3)5(g)", "rev-vdW-DF2": [0.51, 0.51, 13.0, 13.1, 13.1], "r²SCAN+rVV10": [0.79, 0.79, 10.0, 11.2, 12.1], "optB88-vdW": [0.74, 0.74, 10.5, 11.6, 12.4], "RPBE": [-0.42, 0.0, 13.0, 13.1, 13.1], "log10_prefactor": 17.5}, {"step": "Ru(PF3)5* → Ru(PF3)4* + PF3*", "values": "as above"}], "NH3*": [{"step": "NH3* + F* → NH2* + HF*", "rev-vdW-DF2": [0.61, 0.82, 4.4, 5.7, 6.7], "r²SCAN+rVV10": [0.71, 0.87, 3.8, 5.3, 6.2], "optB88-vdW": [0.66, 0.85, 4.0, 5.4, 6.4], "RPBE": [0.56, 0.83, 4.3, 5.7, 6.6], "bonds_at_the_saddle": "N–H 1.57 Å, H–F 1.03 Å", "log10_prefactor": 12.9}, {"step": "NH3* → NH3(g)", "rev-vdW-DF2": [1.19, 1.19, 3.7, 5.6, 7.0], "r²SCAN+rVV10": [1.3, 1.3, 2.4, 4.6, 6.1], "optB88-vdW": [1.17, 1.17, 3.9, 5.8, 7.2], "RPBE": [0.64, 0.64, 9.5, 10.4, 11.1], "log10_prefactor": 16.1}, {"step": "NH3* → NH2* + H*", "rev-vdW-DF2": [-0.18, 1.21, 1.0, 3.0, 4.4], "r²SCAN+rVV10": [-0.24, 1.24, 0.7, 2.8, 4.2], "optB88-vdW": [-0.12, 1.27, 0.4, 2.5, 3.9], "RPBE": [-0.01, 1.36, -0.6, 1.7, 3.2], "bonds_at_the_saddle": "N–H 1.42 Å", "log10_prefactor": 13.7}], "H2*": [{"step": "H2* → 2 H*", "values": "as above"}, {"step": "H2* → H2(g)", "rev-vdW-DF2": [0.52, 0.52, 9.1, 9.9, 10.5], "r²SCAN+rVV10": [0.69, 0.69, 7.3, 8.5, 9.3], "optB88-vdW": [0.44, 0.44, 9.9, 10.6, 11.1], "RPBE": [0.28, 0.28, 11.6, 12.0, 12.3], "log10_prefactor": 14.5}], "PF3*": [{"step": "PF3* → PF2* + F*", "values": "as above"}, {"step": "PF3* → PF3(g)", "rev-vdW-DF2": [1.81, 1.81, -1.8, 1.3, 3.5], "r²SCAN+rVV10": [2.24, 2.24, -6.4, -2.5, 0.3], "optB88-vdW": [1.8, 1.8, -1.7, 1.5, 3.6], "RPBE": [1.21, 1.21, 4.6, 6.6, 8.0], "log10_prefactor": 17.2}]}, "the_precursor_alone": {"about": "One dose and purge of the precursor on the clean face at 400 °C, in rev-vdW-DF2's simulation.", "gases_given_off_less_taken_up_per_nm2": {"Ru(PF3)5(g)": -0.051}, "left_on_each_nm2": {"F*": 0.75, "P*": 0.24}, "one_of_its_routes": "Ru(PF3)5(g) → Ru(s) + 15 F* + 5 P*", "steps": [{"step": "Ru(PF3)5(g) → Ru(PF3)5*", "values": "as above"}, {"step": "Ru(PF3)5* → Ru(PF3)4* + PF3*", "values": "as above"}, {"step": "Ru(PF3)4* → Ru(PF3)3* + PF3*", "values": "as above"}, {"step": "Ru(PF3)3* → Ru(PF3)2* + PF3*", "values": "as above"}, {"step": "Ru(PF3)2* → Ru(PF3)* + PF3*", "values": "as above"}, {"step": "Ru(PF3)* → Ru* + PF3*", "values": "as above"}, {"step": "PF3* → PF2* + F*", "times": "5", "values": "as above"}, {"step": "PF2* → PF* + F*", "times": "5", "values": "as above"}, {"step": "PF* → F* + P*", "times": "5", "values": "as above"}, {"step": "Ru* → Ru(s)", "values": "as above"}]}, "by_thermodynamics": {"about": "Each reactant's most favourable overall reaction by itself or with the film, whatever its rate, among the calculated solids and this network's gases, by rev-vdW-DF2's free energy at 300 °C.", "Ru(PF3)5": {"reaction": "Ru(PF3)5(g) → Ru(s) + 5 PF3(g)", "electronic energy, and free energy at 200, 300 and 400 °C with each gas at 1 bar, in eV": {"rev-vdW-DF2": [2.3, -1.19, -1.85, -2.49], "r²SCAN+rVV10": [3.52, 0.03, -0.62, -1.26], "optB88-vdW": [2.31, -1.18, -1.83, -2.47], "RPBE": [1.59, -1.9, -2.55, -3.19]}, "agreement": "The functionals agree on the sign at 300 °C, where they differ by up to 1.93 eV, or 113% of its mean size."}, "NH3": {"reaction": "NH3(g) → 3/2 H2(g) + 1/2 N2(g)", "electronic energy, and free energy at 200, 300 and 400 °C with each gas at 1 bar, in eV": {"rev-vdW-DF2": [0.84, -0.01, -0.12, -0.24], "r²SCAN+rVV10": [0.99, 0.14, 0.03, -0.09], "optB88-vdW": [0.77, -0.08, -0.19, -0.31], "RPBE": [0.8, -0.05, -0.16, -0.28]}, "agreement": "The functionals disagree on the sign at 300 °C, where they differ by up to 0.22 eV, or 176% of its mean size."}, "H2": "none"}, "decomposition_in_the_gas": {"method": "Single points in Gaussian bases in our DFT code, on PBE0-D3(BJ) structures, for the single steps that a search with the learned potential OrbMol-v2 found likeliest. Saddles have transition-state theory's rates, and bonds that break without one a ceiling, from rejoining at every collision. The rates are for 10 Pa of the vapour in 100 Pa of N2, and are forward ones alone, so less is lost where the products rejoin. Surfaces, chains and routes of several steps aren't counted, and can be far faster. Against 5 measured rates of silanes' and aluminium alkyls' eliminations at high pressure, the rates were off by a mean factor of 18.1 in ωB97M-V, 19.8 in PBE0-D3(BJ) and 86.0 in r²SCAN-D4. As free-energy barriers, in ωB97M-V, 8 differences between them of over 0.2 eV (0.68 on average) were 29% off, and 100% had the right sign. So ωB97M-V missed our pass mark (tenfold, with differences under 50% off and 85% right in sign). No transition metal's rate was checked, nor the slowing at low pressure. These rates aren't in the simulation.", "Ru(PF3)5": {"fastest_at_400_°C": "Ru(PF3)5 → Ru(PF3)4 + PF3", "log10 of a ceiling on the calculated channels' forward rate per second at 200, 300 and 400 °C": {"ωB97M-V": [0.1, 3.6, 5.9], "PBE0-D3(BJ)": [-0.6, 3.0, 5.4], "r²SCAN-D4": [-0.4, 3.1, 5.6], "ωB97M(2)": [-1.1, 2.5, 5.1], "CCSD(T)": [0.0, 3.5, 5.9]}}, "NH3": {"fastest_at_400_°C": "NH3 → NH2 + H", "log10 of a ceiling on the calculated channels' forward rate per second at 200, 300 and 400 °C": {"ωB97M-V": [-38.2, -29.6, -23.6], "PBE0-D3(BJ)": [-36.8, -28.6, -22.7], "r²SCAN-D4": [-36.3, -28.1, -22.3], "ωB97M(2)": [-38.4, -29.8, -23.8], "CCSD(T)": [-37.9, -29.4, -23.5]}}, "H2": {"fastest_at_400_°C": "H2 → 2 H", "log10 of a ceiling on the calculated channels' forward rate per second at 200, 300 and 400 °C": {"ωB97M-V": [-39.8, -31.6, -25.8], "PBE0-D3(BJ)": [-38.0, -30.1, -24.5], "r²SCAN-D4": [-39.4, -31.3, -25.6], "ωB97M(2)": [-39.8, -31.6, -25.8], "CCSD(T)": [-40.2, -31.9, -26.1]}}}}, "simulated_growth": {"about": "Simulated every 25 °C. Growth is the metal's atoms a nm² in the last cycle, and counts from 0.15. It's unlimited, as in chemical vapour deposition, if it's over 30 or if a dose of the precursor by itself still deposits over a quarter as much after 200 to 1,900 s of it, on the shared steps, which lack any traps or routes that this cycle's add. That deposit may then still be changing, by tenfold or more. What one reactant deposits otherwise is named at about that share, and etching is a net loss of the metal. Such rates assume an endless supply of gas. Self-limited growth needn't be saturated, since the cycle may clear the residues that stop a reactant by itself. A window is where growth is self-limited, the metal's share of the deposit is within 9 at.% of the film's, the precursor doesn't go on depositing with its residues, and no foreign solid is named. One is named only if it's favoured at the end of every dose (in unlimited growth, of the precursor's), among the elements and the incomplete set of compounds, nearly all binary, that were calculated. The face also has to hold over one atom a nm² of each of its foreign elements, even if only in whole ligands, so a solid may be favoured within a window too. Of several, the one that gains most for each of its atoms is named, though another may be more stable. All four functionals put every checked deposition from a halide, a carbonyl or RuO4 too far uphill, by about half of its enthalpy's mean size, so a lack of growth, or etching, may be false even where they agree.", "rev-vdW-DF2": {"outcomes": {"50 to 650 °C": "no growth of Ru"}, "°C": [100, 150, 200, 250, 300, 350, 400], "Ru in a cycle": [0, 0, 0, 0, 0, 0, 0], "Ru from the precursor alone": [0, 0, 0, 0, 0, 0, 0.0098], "at_400_°C_where_the_cycles_give_no_growth": {"left_on_each_nm2": {"N*": 5.3, "P*": 1.9}, "most_limiting_step": "The face is still slowly filling with P, of which the doses remove less than they bring."}}, "r²SCAN+rVV10": {"outcomes": {"50 to 650 °C": "no growth of Ru"}, "°C": [100, 150, 200, 250, 300, 350, 400], "Ru in a cycle": [0, 0, 0, 0, 0, 0, 0], "Ru from the precursor alone": [0, 0, 0, 0, 0.005, 0.017, 0.05], "at_400_°C_where_the_cycles_give_no_growth": {"left_on_each_nm2": {"P*": 5.2, "N*": 4.3}, "most_limiting_step": "The face is still slowly filling with P, of which the doses remove less than they bring."}}, "optB88-vdW": {"outcomes": {"50 to 650 °C": "no growth of Ru"}, "°C": [100, 150, 200, 250, 300, 350, 400], "Ru in a cycle": [0, 0, 0, 0, 0, 0, 0], "Ru from the precursor alone": [0, 0, 0, 0.0085, 0.038, 0.11, 0.23], "still_changing_in_the_last_cycle": "525 to 650 °C", "at_400_°C_where_the_cycles_give_no_growth": {"left_on_each_nm2": {"N*": 5.5, "P*": 4.0}, "most_limiting_step": "The face is still slowly filling with P, of which the doses remove less than they bring."}}, "RPBE": {"outcomes": {"50 to 650 °C": "no growth of Ru"}, "°C": [100, 150, 200, 250, 300, 350, 400], "Ru in a cycle": [0, 0, 0, 0, 0, 0, 0], "Ru from the precursor alone": [0, 0, 0, 0, 0, 0, 0], "at_400_°C_where_the_cycles_give_no_growth": {"left_on_each_nm2": {"N*": 4.1}}}, "rev-vdW-DF2, if every adsorbate crowds every other": {"50 to 650 °C": "no growth of Ru"}}, "one_simulated_cycle": {"about": "Cycle 100 of rev-vdW-DF2's simulation at 400 °C, on each nm². Only the largest amounts are given.", "doses": [{"dose": "Ru(PF3)5", "gases_given_off_less_taken_up": {}, "left_after_its_purge": {"N*": 5.3, "P*": 1.9}}, {"dose": "NH3", "gases_given_off_less_taken_up": {"H2(g)": 4.9, "NH3(g)": -3.3, "N2(g)": 0.89, "HF(g)": 0.013}, "left_after_its_purge": {"N*": 6.8, "P*": 1.9}}, {"dose": "H2", "gases_given_off_less_taken_up": {"H2(g)": -2.2, "NH3(g)": 1.5, "N2(g)": 0.011}, "left_after_its_purge": {"N*": 5.3, "P*": 1.9}}]}, "simulated_window_up_to_400_°C": {"rev-vdW-DF2": "none", "r²SCAN+rVV10": "none", "optB88-vdW": "none", "RPBE": "none", "agreement": "No functional has one.", "rev-vdW-DF2, if every adsorbate crowds every other": "none"}}